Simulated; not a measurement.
{"formula": "SrGdCrO4", "space_group": "I4mm", "property": "relaxed structure and formation energy", "method": {"name": "r²SCAN+U (U = 1 eV on Cr)", "program": "dft", "known_error": "On oxides and halides with a U in our tests, it missed measured formation enthalpies by 0.03 eV per atom and volumes by 1% on average. Its competing phases and elements may have used any of our builds. Put on one zero, their energies agreed within 0.13 meV per atom in nine of ten, but about one magnetic run in fifty ended in another state."}, "notes": ["A learned potential took the relaxation's first steps, and DFT finished it. No distortion of lower symmetry was looked for, except any that an order of spins or orbitals brings, so the crystal may be unstable against one.", "The hull is built from a list of measured and predicted phases of these elements, in the same method. Most of those were relaxed by a learned potential and then loosely by DFT, which in a few left the potential's cell as it was.", "The energies of the metals with a U, and of O₂, F₂ and Cl₂, each have a shift that is fitted to measured formation enthalpies.", "A label such as O1 counts that element's sites, in the structure's order.", "Our list of phases has no other structure of this formula, so none was compared.", "Its gap is called direct or indirect in the zone of the magnetic cell, which is twice as large as the crystal's primitive cell and folds its bands.", "In our tests on oxides, the gap in r²SCAN with a U missed measured ones by 0.5 eV on average, and was about as often too wide as too narrow.", "r²SCAN+U can choose the wrong magnetic order, or give one to a crystal that really has none."], "values": {"formation_energy_eV_per_atom": -3.128, "energy_above_hull_meV_per_atom": 15, "band_gap_eV": 2.68, "gap_is_direct": false, "least_direct_gap_eV": 2.92, "density_g_per_cm3": 6.75, "volume_Å3_per_atom": 12.67, "magnetic_order": "antiferromagnetic", "kind_of_order_is_decided_in_this_method": true, "net_moment_μB_per_formula_unit": 0.0, "dimensions_of_bonding": 3, "is_polar": true, "nearest_neighbours_Å": {"Cr–O": 1.92, "Gd–O": 2.26, "Sr–O": 2.35}, "neighbours": {"Sr": "9 O (1 at 2.35, 4 at 2.66 and 4 at 2.73 Å)", "Gd": "9 O (1 at 2.26, 4 at 2.48 and 4 at 2.72 Å)", "Cr": "6 O (4 at 1.92, 1 at 1.99 and 1 at 2.11 Å) [CrO₆ octahedron, uneven bonds, angles 86 to 94°]", "O1": "1 Cr at 2.11 Å, 1 Gd at 2.26 Å and 4 Sr at 2.73 Å", "O2": "1 Cr at 1.99 Å, 1 Sr at 2.35 Å and 4 Gd at 2.72 Å", "O3": "2 Cr at 1.92 Å (173° apart), 2 Gd at 2.48 Å and 2 Sr at 2.66 Å"}, "shortest_distances_of_other_pairs_Å": {"Gd–Cr": 3.19, "Sr–Cr": 3.21, "Sr–Gd": 3.43, "Sr–Sr": 3.82, "Gd–Gd": 3.82, "Cr–Cr": 3.82}, "lowest_mixture_of_other_formulas": [{"formula": "Sr3GdCrO6", "space_group": "R-3c", "share_of_atoms": 0.524, "formation_energy_eV_per_atom": -3.119, "structure_is_by_analogy": true}, {"formula": "GdCrO3", "space_group": "Pnma", "share_of_atoms": 0.476, "formation_energy_eV_per_atom": -3.168, "structure_is_from": "the Materials Project"}], "energy_above_that_mixture_meV_per_atom": 15}, "structure": {"cell": {"a": 3.823, "c": 12.139}, "sites": [["Sr", "2a", 0, 0, 0], ["Gd", "2a", 0, 0, 0.2824], ["Cr", "2a", 0, 0, 0.6425], ["O", "2a", 0, 0, 0.4687], ["O", "2a", 0, 0, 0.8065], ["O", "4b", 0, 0.5, 0.1527]], "relaxed_in": "r²SCAN+U (U = 1 eV on Cr)", "before_relaxation": {"source": "a guess, made by putting other elements into a known structure and scaling its cell", "space_group": "I4mm", "cell": {"a": 3.813, "c": 12.262}, "sites": [["Sr", "2a", 0, 0, 0], ["Gd", "2a", 0, 0, 0.2799], ["Cr", "2a", 0, 0, 0.64], ["O", "2a", 0, 0, 0.4662], ["O", "2a", 0, 0, 0.8052], ["O", "4b", 0, 0.5, 0.1529]]}}, "notes_on_the_results": {"notes": ["Through its 9 O, Sr shares faces with 4 Sr, 1 Gd and 4 Cr, edges with 4 Gd, and corners with 4 Sr, 4 Gd and 1 Cr. Through its 9 O, Gd shares faces with 1 Sr, 4 Gd and 4 Cr, edges with 4 Sr, and corners with 4 Sr, 4 Gd and 1 Cr. Through its 6 O, Cr shares faces with 4 Sr and 4 Gd, and corners with 1 Sr, 1 Gd and 4 Cr (Cr–O–Cr 173°).", "The formation energy is relative to fcc Sr (ferromagnetic in r²SCAN, unlike the real metal; the moments lower that metal by about 8 meV per Sr atom), ferromagnetic hcp Gd, Cr's fitted energy and O₂'s fitted energy.", "Occupations of the d shells' natural orbitals, out of 1 for each spin, with U = 1 eV on Cr: Cr, majority 0.98 × 3, 0.31 × 2 and minority 0.25, 0.24, 0.13, 0.11 × 2."]}, "run_times": {"relaxation_and_ground_state": ["The learned potential PET-OMat, first guess at the structure, which DFT may not use (7 atoms): 7 s on 4 vCPUs (Intel Xeon).", "r²SCAN+U single point, 13 runs (spin-polarised): from 9 s (7 atoms, 100 k-points, light settings) to 54 s (14 atoms, 200 k-points) on 4 vCPUs (Intel Xeon), summing to 4.6 min.", "r²SCAN+U relaxation (7 atoms, 100 k-points, spin-polarised, 6 steps): 31 s on 4 vCPUs (Intel Xeon).", "r²SCAN+U relaxation, 2 runs (14 atoms, 75 k-points, spin-polarised, 6 steps): 9 to 10 s each on 16 vCPUs (AMD EPYC).", "r²SCAN+U single point with band energies, 2 runs (14 atoms, 200 k-points, spin-polarised): 13 s (bands at 63 k-points) and 13 s (bands at 9 k-points) on 16 vCPUs.", "Together these used 33 vCPU-minutes."]}}